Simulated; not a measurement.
{"formula": "Ba2Ag5Al5", "space_group": "Pmmm", "property": "electric field gradients and quadrupole couplings", "method": {"name": "r²SCAN", "program": "dft", "known_error": "In our tests on 74 crystals, 83 quadrupole couplings of various elements lay typically 10% from the measured ones, and within 25% four times in five, though small ones can be far off."}, "notes": ["The gradients are for atoms at rest. Vzz is the tensor's principal value of largest size. A coupling is the size of eQVzz/h, for the isotope's tabulated quadrupole moment Q (Stone, IAEA, INDC(NDS)-0833, 2021). A site's number counts its element's sites in the structure's order."], "caution": "Some of these results are doubtful; see the notes after them.", "values": {"sites": {"Ba1": {"Vzz_1e21_V_per_m2": 4.39, "asymmetry": 0.05, "isotope": "137Ba", "quadrupole_coupling_size_MHz": 25.0, "highest_NQR_line_MHz": 12.5}, "Ba2": {"Vzz_1e21_V_per_m2": 5.21, "asymmetry": 0.65, "isotope": "137Ba", "quadrupole_coupling_size_MHz": 29.8, "highest_NQR_line_MHz": 15.9}, "Ag1": {"Vzz_1e21_V_per_m2": 6.06, "asymmetry": 0.44}, "Ag2": {"Vzz_1e21_V_per_m2": -6.97, "asymmetry": 0.72}, "Ag3": {"Vzz_1e21_V_per_m2": -6.97, "asymmetry": 0.16}, "Al1": {"Vzz_1e21_V_per_m2": 0.26, "asymmetry": 0.9, "Vzz_axis": "along c", "isotope": "27Al", "quadrupole_coupling_size_MHz": 0.922, "highest_NQR_line_MHz": 0.248}, "Al2": {"Vzz_1e21_V_per_m2": 1.06, "asymmetry": 0.74, "Vzz_axis": "along its bonds to Ag and Al", "isotope": "27Al", "quadrupole_coupling_size_MHz": 3.75, "highest_NQR_line_MHz": 1.04}}}, "structure": {"cell": {"a": 4.504, "b": 5.639, "c": 10.256}, "sites": [["Ba", "1a", 0, 0, 0], ["Ba", "1g", 0, 0.5, 0.5], ["Ag", "1d", 0.5, 0, 0.5], ["Ag", "2q", 0, 0, 0.3165], ["Ag", "2r", 0, 0.5, 0.1722], ["Al", "1f", 0.5, 0.5, 0], ["Al", "4v", 0.5, 0.2514, 0.2486]], "relaxed_in": "r²SCAN", "starting_structure": "a calculated one from the Alexandria database"}, "ground_state": {"method": "r²SCAN", "program": "dft", "energy_above_hull_meV_per_atom": 61, "magnetic_order": "none"}, "notes_on_the_results": {"notes": ["At Al1, a coarser mesh of k-points changes the gradient by 21%.", "At Al2, a coarser mesh of k-points changes the gradient by 8%.", "By Löwdin's projections, Al1's p orbital along the axis of Vzz holds 0.70 electrons, and the two across it 0.80 each on average; Al2's p orbital along the axis of Vzz holds 0.77 electrons, and the two across it 0.85 each on average. These counts move charge from anions to cations, so they compare only between sites with like neighbours, and to about 0.03 electron. In our tests an imbalance of under 0.2 electron followed the gradient poorly.", "At Ba1, Ba2, Ag1, Ag2 and Ag3, a coarser mesh of k-points may change the gradient by up to a quarter, or by 0.04 × 10²¹ V/m² where it is small.", "Where the asymmetry is near 1, Vzz's sign and axis say little.", "The remaining notes are on the crystal's structure and ground state.", "The crystal lies 61 meV per atom above another structure of this formula, one from the Materials Project in space group Amm2."]}, "run_times": {"this_property": ["r²SCAN single point with electric field gradients, 2 runs (12 atoms): 10 s (720 k-points) and 12 s (360 k-points) on 16 vCPUs.", "r²SCAN single point (12 atoms, 360 k-points): 18 s on 16 vCPUs (Intel Xeon).", "Together these used 11 vCPU-minutes."]}}